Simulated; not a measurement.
{"formula": "SrLaZn4", "space_group": "P6/mmm", "property": "relaxed structure and formation energy", "method": {"name": "r²SCAN", "program": "dft", "known_error": "On alloys and other crystals with few anions or none in our tests, it missed measured formation enthalpies by 0.05 eV per atom and volumes by 1.5% on average. Its competing phases and elements may have used any of our builds. Put on one zero, their energies agreed within 0.13 meV per atom in nine of ten, but about one magnetic run in fifty ended in another state."}, "notes": ["A learned potential took the relaxation's first steps, and DFT finished it. No distortion of lower symmetry was looked for, except any that an order of spins or orbitals brings, so the crystal may be unstable against one.", "The hull is built from a list of measured and predicted phases of these elements, in the same method. Most of those were relaxed by a learned potential and then loosely by DFT, which in a few left the potential's cell as it was.", "The states at the Fermi level are averaged over about 0.1 eV.", "The formation energy is relative to fcc Sr (ferromagnetic in r²SCAN, unlike the real metal; the moments lower that metal by about 8 meV per Sr atom), double hcp La and hcp Zn."], "values": {"formation_energy_eV_per_atom": -0.324, "energy_above_hull_meV_per_atom": 0, "cohesive_energy_eV_per_atom": 2.26, "band_gap_eV": 0.0, "states_at_fermi_level_per_eV_per_atom": 0.96, "unenhanced_sommerfeld_coefficient_mJ_per_K2_per_mol_of_atoms": 2.26, "density_g_per_cm3": 5.64, "volume_Å3_per_atom": 23.94, "magnetic_order": "none", "dimensions_of_bonding": 3, "is_polar": false, "nearest_neighbours_Å": {"Zn–Zn": 2.67, "La–Zn": 3.16, "Sr–Zn": 3.46}, "neighbours": {"Sr": "12 Zn at 3.46 Å and 2 La at 3.86 Å", "La": "12 Zn at 3.16 Å and 2 Sr at 3.86 Å", "Zn": "3 Zn at 2.67 Å, 3 La at 3.16 Å and 3 Sr at 3.46 Å [1 more Zn at 3.35 Å]"}, "lowest_mixture_of_other_formulas": [{"formula": "LaZn2", "space_group": "Imma", "share_of_atoms": 0.5, "formation_energy_eV_per_atom": -0.4, "structure_is_from": "the Materials Project"}, {"formula": "SrZn2", "space_group": "Imma", "share_of_atoms": 0.5, "formation_energy_eV_per_atom": -0.246, "structure_is_from": "the Materials Project"}], "energy_above_that_mixture_meV_per_atom": -1}, "structure": {"cell": {"a": 4.633, "c": 7.726}, "sites": [["Sr", "1a", 0, 0, 0], ["La", "1b", 0, 0, 0.5], ["Zn", "4h", "1/3", "2/3", 0.2831]], "relaxed_in": "r²SCAN", "before_relaxation": {"source": "a guess, made by putting other elements into another crystal's structure, and relaxing or resizing it with learned potentials", "space_group": "P6/mmm", "cell": {"a": 4.603, "c": 7.749}, "sites": [["Sr", "1a", 0, 0, 0], ["La", "1b", 0, 0, 0.5], ["Zn", "4h", "1/3", "2/3", 0.2811]]}}, "notes_on_the_results": {"notes": ["Learned potentials relaxed some other structures of this formula and put them higher, and DFT didn't calculate them, so one may still be lower. The nearest is in space group Imm2, and is estimated to lie about 15 meV per atom higher.", "The relaxed crystal is itself among the listed phases, one built by analogy with a form of SrErZn₄.", "No lower state came from starting with parallel spins."]}, "run_times": {"relaxation_and_ground_state": ["The learned potential PET-MAD, first guess at the structure, which DFT may not use (6 atoms): 10 s on 4 vCPUs (AMD EPYC).", "r²SCAN single point, 5 runs (6 atoms): from 7 s (320 k-points, light settings) to 14 s (75 k-points, spin-polarised) on 4 vCPUs, summing to 55 s.", "r²SCAN relaxation (6 atoms, 320 k-points, 6 steps): 16 s on 4 vCPUs (AMD EPYC).", "r²SCAN single point with band energies (6 atoms, 405 k-points, bands at 138 k-points): 13 s on 4 vCPUs (AMD EPYC).", "Together these used 6.3 vCPU-minutes."]}}